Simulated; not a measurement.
{"formula": "FeOSe", "space_group": "P2_1/c", "property": "refractive index and optical absorption", "method": {"name": "r²SCAN by independent particles, moved to HSE06's gap, without excitons, local fields, phonons or spin–orbit coupling", "program": "dft", "known_error": "We have no test on magnets, and in our tests on 54 other crystals with direct gaps over 1.2 eV, it missed the refractive index measured below the gap by 3% on average."}, "notes": ["HSE06 can hold up moments and open a false gap in a compound that is really a metal, as many with one d electron or a mixed valence are.", "The onsets share the error of HSE06's gap. In our tests on 44 magnetic insulators of 3d metals, HSE06 missed the measured gap, mostly an edge of absorption, by 0.7 eV on average, and was usually too wide.", "Coordinates of k are in the reciprocal axes of the conventional cell.", "The remaining notes are on the crystal's structure and ground state.", "r²SCAN can choose the wrong magnetic order, or give one to a crystal that really has none."], "caution": "Some of these results are doubtful; see the notes after them.", "structure": {"cell": {"a": 5.741, "b": 5.471, "c": 5.617, "beta": 104.6}, "sites": [["Fe", "4e", 0.206, 0.0194, 0.2331], ["O", "4e", 0.1501, 0.1094, 0.8492], ["Se", "4e", 0.3221, 0.5995, 0.1756]], "relaxed_in": "r²SCAN", "starting_structure": "a calculated one from the Alexandria database"}, "values": {"refractive_index_at_long_wavelengths": 3.68, "electronic_permittivity": 13.6, "refractive_index_at_589_nm": 4.12, "refractive_index_at_589_nm_by_polarisation": {"at 45° from c": 3.49, "at 30° from a": 3.95, "along b": 4.82}, "birefringence_at_long_wavelengths": 0.622, "birefringence_at_589_nm": 1.329, "abbe_number": null, "onset_of_direct_absorption_at_1_per_μm_eV": 1.23, "onset_above_band_gap_eV": 0.06, "onset_of_direct_absorption_at_10_per_μm_eV": 1.42, "direct_absorption_at_589_nm_per_μm": 39, "efficiency_of_an_ideal_solar_cell_0.5_μm_thick_by_direct_absorption_percent": 31.1}, "ground_state": {"method": "r²SCAN", "program": "dft", "energy_above_hull_meV_per_atom": 460, "magnetic_order": "antiferromagnetic"}, "notes_on_the_results": {"notes": ["Every transition is moved up by 0.87 eV, which makes the least direct gap 1.23 eV, as in HSE06. The band gap in HSE06 is 1.17 eV, and without phonons nothing is absorbed between the two.", "The transition across r²SCAN's least direct gap, at a point near k = (0.37, 0.12, −0.41), is weak: its Kane energy 2|p|²/m is 0.12 eV, as a mean over polarisations. No transition at that point up to 3.0 eV higher has a mean Kane energy of 1 eV.", "Some polarisation reaches 1 per μm at 1.23 eV, and at 1.34 eV all of them do, a spread of 0.11 eV. The first polarisation lies at 26° from a and the last at 36° from c, 86° apart.", "Up to 8 eV, the mean ε₂, smoothed, has a peak of 15 at 2.3 eV.", "Light of 589 nm lies above the direct gap, so the index there is the real part of a complex one, which we haven't tested and which can change fast with the wavelength. The mean index doesn't rise from 656 nm to 486, where it is 4.19 and 3.23, so it has no Abbe number.", "Sunlight (AM1.5G) offers 41.4 mA/cm² above the band gap of 1.17 eV, of which a film 500 nm thick on a mirror, with no reflection at its front, absorbs 38.6 by direct transitions. With only the radiative loss of a perfect absorber with that gap, a film's efficiency would be 31.1%. That is as uncertain as the absorption near the edge.", "The shift exceeds the gap that it corrects, so the strength of the absorption near the edge is uncertain. Where that absorption is strong, the index is uncertain too, even at long wavelengths. In a magnet one shift for all transitions is crude, and those within an ion's own shell, which colour many such crystals, are missing.", "The remaining notes are on the crystal's structure and ground state.", "Without a U, the gap in r²SCAN of a compound with moments on an open d shell can be several times too narrow."]}, "run_times": {"this_property": ["HSE06 single point with band energies (12 atoms, 36 k-points, bands at 12 k-points, spin-polarised): 68 s on 16 vCPUs (AMD EPYC).", "r²SCAN single point with independent-particle optics, 2 runs (12 atoms, 240 k-points, spin-polarised): 63 s (1 k-point for the optics, 35 empty bands) and 14 min (57 empty bands) on 16 vCPUs (AMD EPYC).", "Together these used 4.3 vCPU-hours."]}}